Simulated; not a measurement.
{"material": "amorphous Si₇₆H₂₄ at 2.240 g/cm³", "family": "covalent amorphous films", "design": {"base": "Si", "second": "H", "second_percent": 24, "third": null, "third_percent": 0, "fourth": null, "fourth_percent": 0, "packing": 101}, "nominal_atomic_percent": {"H": 24.0, "Si": 76.0}, "method": "Learned potentials (NEPs) cooled 6 melts of about 118 atoms (starting temperature 1800 to 2100 K) at 4.1 to 70 K/ps, at the design's density. Of several coolings of each, the amorphous one of lowest energy was annealed by the learned potential PET-MAD. The amorphous ones were 6 from NEP89. r²SCAN+rVV10 then relaxed each glass's atoms at 0 K. Springs hindered gas molecules from forming while it was hot, and where there is Si they also hinder any O from bonding to C or H. The density is an input. So fast a quench leaves far more dangling bonds than a real film has, and the composition may really crystallise or unmix. VASP then calculated the cells in r²SCAN+rVV10 at one k-point, without spin. A cell counts as relaxed if no force is over 0.15 eV/Å. A learned potential proposes how the ions follow a strain or a field, and directions in which it slides are pinned. That can leave one cell's modulus a fifth too high. The moduli are Voigt's averages, an upper bound. Neighbours are counted within 0.4 Å of the sum of their covalent radii but not across four-membered rings, and their means are over the atoms other than hydrogen. The mean bond length averages each kind of bond's median, and leaves out bonds to hydrogen. The formation energy is from the elements' crystals and molecules, whose runs had their own cutoff and k-meshes, with no correction. The electrons' responses are plain r²SCAN's. The spectrum is of independent electrons on a finer mesh, with the empty bands raised by HSE06's shift. The index is at 633 nm, from ε∞ in a finite field, with that spectrum's dispersion. A defect's absorption can pull a cell's index below √ε∞.", "check_against_measurements": {"summary": "Against measurements on deposited films, at their measured densities, this method's mean error, and its root-mean-square error in a change, were: Young's modulus 15% high and 31% (9 cases, and 4 with no value); index 31% high and 76% (10 cases, and 7 with no value); dielectric constant κ 4% low and 23% (13 cases, and 1 with no value). Over amorphous materials of all sorts, they were 1% high and 2% for 50 bond lengths, and 1% high and 13% for 53 coordination numbers. The index did no better than predicting no change. No formation energy or thermal conductivity was compared.", "properties": {"Young's modulus": {"bar": "missed, with an error in a change of 31%, against a bar of 22% and 143% for predicting no change", "least_change_taken_as_resolved": "37%"}, "dielectric constant κ": {"bar": "missed, with an error in a change of 23%, against a bar of 15% and 40% for predicting no change", "least_change_taken_as_resolved": "27%"}, "mean bond length": {"bar": "missed, with an error in a change of 2.7% among films, against a bar of 2% and 22% for predicting no change", "least_change_taken_as_resolved": "4%"}, "mean coordination number": {"bar": "missed, with an error in a change of 13% (15% among films), against a bar of 10% and 69% for predicting no change", "least_change_taken_as_resolved": "17%"}}, "failed": {"refractive index": "an error in a change of 76%, against a bar of 3.5% and 18% for predicting no change"}}, "density_g_per_cm3": {"mean": 2.24, "standard_error": 0.0, "cells": 6}, "youngs_modulus_gpa": {"mean": 90.478, "standard_error": 1.767, "cells": 6}, "mean_coordination": {"mean": 4.011, "standard_error": 0.009, "cells": 6}, "mean_bond_length_angstrom": {"mean": 2.328, "standard_error": 0.001, "cells": 6}, "formation_energy_ev_per_atom": {"mean": 0.237, "standard_error": 0.004, "cells": 6}, "pressure_gpa": {"mean": 4.268, "standard_error": 0.213, "cells": 6}, "reuss_lower_bound_on_youngs_modulus_gpa": 87.747, "neighbours": {"H": {"Si": {"number": 1.012, "median_distance_angstrom": 1.491}}, "Si": {"H": {"number": 0.319, "median_distance_angstrom": 1.491}, "Si": {"number": 3.692, "median_distance_angstrom": 2.328}}}, "notes_on_the_results": {"remarks": ["Cell 1 gave no response to a field. Its ε∞ was very uneven or far too large, as a level in the gap can make it, and is left out.", "Cell 2 gave no response to a field. Its gap in r²SCAN is under 0.25 eV, which is too narrow for a finite field.", "Cell 3 gave no response to a field. Its gap in r²SCAN is under 0.25 eV, which is too narrow for a finite field.", "Cell 4 gave no response to a field. Its gap in r²SCAN is under 0.25 eV, which is too narrow for a finite field.", "HSE06's highest filled and lowest empty levels at Γ, which may be a defect's, lie 0.84, 0.37, 0.30, 0.13 eV apart in the cells. It puts the six levels on each side of the gap 0.35 eV further apart, on average, than r²SCAN does."]}, "run_times": ["melt and quenches on learned NEPs in LAMMPS, and an anneal on PET-MAD-S 1.6, 6 runs (117 to 123 atoms): 2,938 to 3,148 s each on 4 vCPUs (Intel Xeon).", "r²SCAN+rVV10 relaxation in VASP, 6 runs (117 to 123 atoms): 213 to 451 s each on 16 vCPUs (AMD EPYC, Intel Xeon).", "r²SCAN response to a field in VASP (117 atoms): 637 s on 16 vCPUs (Intel Xeon).", "r²SCAN+rVV10 force constants in VASP (117 atoms): 491 s on 16 vCPUs (AMD EPYC).", "r²SCAN+rVV10 elastic constants in VASP, 6 runs (117 to 123 atoms): 428 to 1,049 s each on 16 vCPUs (AMD EPYC, Intel Xeon).", "HSE06 levels in VASP, 4 runs (117 atoms): 42 to 73 s each on 16 vCPUs (AMD EPYC, Intel Xeon).", "r²SCAN optical spectrum in VASP, 4 runs (117 atoms): 199 to 237 s each on 16 vCPUs (AMD EPYC, Intel Xeon).", "r²SCAN response to a field in VASP, with no result, 3 runs: 33 to 46 s each on 16 vCPUs (AMD EPYC, Intel Xeon)."]}